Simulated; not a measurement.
{"formula": "NaGdTiO4", "space_group": "Pbcm", "property": "altermagnetism and spin splitting", "method": {"name": "r²SCAN", "program": "dft", "known_error": "Its classing of a given order agreed with a second analysis for all 137 antiferromagnets in our tests, so it is as sure as the calculated order and structure."}, "notes": ["The remaining notes are on the crystal's structure and ground state.", "In a wide-gap oxide of Ti, V, Nb, Ta, Mo or W, the gap in r²SCAN is typically 0 to 15% below the measured edge of absorption, by our tests.", "r²SCAN can choose the wrong magnetic order, or give one to a crystal that really has none."], "caution": "Some of these results are doubtful; see the notes after them.", "structure": {"cell": {"a": 12.571, "b": 5.353, "c": 5.252}, "sites": [["Na", "4d", 0.0854, 0.0016, 0.25], ["Gd", "4d", 0.3929, 0.0203, 0.25], ["Ti", "4d", 0.2329, 0.5073, 0.25], ["O", "4c", 0.2564, 0.25, 0], ["O", "4c", 0.7181, 0.25, 0], ["O", "4d", 0.0951, 0.5399, 0.25], ["O", "4d", 0.4334, 0.4417, 0.25]], "relaxed_in": "r²SCAN", "starting_structure": "a calculated one from the Materials Project"}, "values": {"is_altermagnet": false, "largest_spin_moment_within_a_sphere_μB": 6.83, "best_other_order_less_best_altermagnet_meV_per_magnetic_atom": -0.2}, "ground_state": {"method": "r²SCAN", "program": "dft", "energy_above_hull_meV_per_atom": 13, "magnetic_order": "antiferromagnetic"}, "notes_on_the_results": {"notes": ["In the calculated order, spins are opposed in all of the Gd–Gd pairs at 3.60 Å and in all at 3.77 Å. The real crystal's pattern can be another.", "It isn't an altermagnet, since an inversion takes one spin's atoms to the other's, which makes the two spins' bands the same at every k-point. Of the orders that were searched, the best altermagnet lies within 0.5 meV per Gd of it, which is too close to rank. That compares the best order of each sort on the structure and k-points of the search's rougher runs, and so leaves out what each gains by relaxing. The two oppose about the same shares of the near pairs of spins, so a list of orders by those shares may show them as one."]}}